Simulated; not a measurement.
{"formula": "Ca3YV4O12", "space_group": "Pm", "property": "electric field gradients and quadrupole couplings", "method": {"name": "r²SCAN+U (U = 1 eV on V)", "program": "dft", "known_error": "In our tests on 74 crystals, none a known magnet or with a U, 83 quadrupole couplings lay typically 10% from the measured ones, but small ones can be far off, and in four salts with nearly degenerate d orbitals Fe's Mössbauer splittings were mostly 1.6 to 3 times too large."}, "notes": ["The gradients are for atoms at rest. Vzz is the tensor's principal value of largest size. A coupling is the size of eQVzz/h, for the isotope's tabulated quadrupole moment Q (Stone, IAEA, INDC(NDS)-0833, 2021). A site's number counts its element's sites in the structure's order.", "The gradients are those of the magnetic state, whose order, uneven filling of the orbitals or slight distortion can give a site a gradient or an asymmetry that the structure's symmetry forbids. Where it makes a site's atoms differ, the largest is given. An NQR line leaves out the hyperfine field of that order, which would split it.", "The remaining notes are on the crystal's structure and ground state.", "r²SCAN+U can choose the wrong magnetic order, or give one to a crystal that really has none.", "A U can give moments to a compound with one d electron that really has none, as it does the metal SrVO₃, and VO₂, whose ions really pair."], "caution": "Some of these results are doubtful; see the notes after them.", "structure": {"cell": {"a": 5.288, "b": 7.635, "c": 5.374, "beta": 90.23}, "sites": [["Ca", "1a", 0, 0, 0], ["Ca", "1a", 0.485, 0, 0.497], ["Ca", "1b", 0.5034, 0.5, 0.5844], ["Y", "1b", 0.982, 0.5, 0.0937], ["V", "2c", 0.4904, 0.2476, 0.0382], ["V", "2c", 0.9955, 0.2477, 0.5413], ["O", "1a", 0.5699, 0, 0.0636], ["O", "1a", 0.9156, 0, 0.5639], ["O", "1b", 0.0715, 0.5, 0.5132], ["O", "1b", 0.4012, 0.5, 0.0203], ["O", "2c", 0.1939, 0.2146, 0.2545], ["O", "2c", 0.2948, 0.2109, 0.7566], ["O", "2c", 0.6998, 0.2949, 0.3189], ["O", "2c", 0.7973, 0.2959, 0.8299]], "relaxed_in": "r²SCAN+U (U = 1 eV on V)", "starting_structure": "a guess, made by putting other elements into another crystal's structure, and relaxing or resizing it with learned potentials"}, "values": {"sites": {"Ca1": {"Vzz_1e21_V_per_m2": -2.08, "asymmetry": 0.02, "isotope": "43Ca", "quadrupole_coupling_size_MHz": 2.05, "highest_NQR_line_MHz": 0.439}, "Ca2": {"Vzz_1e21_V_per_m2": -2.41, "asymmetry": 0.14, "isotope": "43Ca", "quadrupole_coupling_size_MHz": 2.38, "highest_NQR_line_MHz": 0.509}, "Ca3": {"Vzz_1e21_V_per_m2": -2.19, "asymmetry": 0.01, "isotope": "43Ca", "quadrupole_coupling_size_MHz": 2.16, "highest_NQR_line_MHz": 0.462}, "Y": {"Vzz_1e21_V_per_m2": -5.81, "asymmetry": 0.05}, "V1": {"Vzz_1e21_V_per_m2": 3.5, "asymmetry": 0.27, "Vzz_axis": "at 14° to its shortest bond (to O)", "isotope": "51V", "quadrupole_coupling_size_MHz": 4.4, "highest_NQR_line_MHz": 0.936}, "V2": {"Vzz_1e21_V_per_m2": 4.63, "asymmetry": 0.42, "Vzz_axis": "towards a neighbouring O", "isotope": "51V", "quadrupole_coupling_size_MHz": 5.82, "highest_NQR_line_MHz": 1.23}, "O1": {"Vzz_1e21_V_per_m2": 4.59, "asymmetry": 0.5, "isotope": "17O", "quadrupole_coupling_size_MHz": 2.84, "highest_NQR_line_MHz": 0.816}, "O2": {"Vzz_1e21_V_per_m2": 4.24, "asymmetry": 0.78, "isotope": "17O", "quadrupole_coupling_size_MHz": 2.63, "highest_NQR_line_MHz": 0.721}, "O3": {"Vzz_1e21_V_per_m2": 4.29, "asymmetry": 0.67, "isotope": "17O", "quadrupole_coupling_size_MHz": 2.65, "highest_NQR_line_MHz": 0.742}, "O4": {"Vzz_1e21_V_per_m2": 4.11, "asymmetry": 0.24, "isotope": "17O", "quadrupole_coupling_size_MHz": 2.55, "highest_NQR_line_MHz": 0.755}, "O5": {"Vzz_1e21_V_per_m2": 2.76, "asymmetry": 0.9, "isotope": "17O", "quadrupole_coupling_size_MHz": 1.71, "highest_NQR_line_MHz": 0.459}, "O6": {"Vzz_1e21_V_per_m2": 2.52, "asymmetry": 0.83, "isotope": "17O", "quadrupole_coupling_size_MHz": 1.56, "highest_NQR_line_MHz": 0.423}, "O7": {"Vzz_1e21_V_per_m2": -2.93, "asymmetry": 0.85, "isotope": "17O", "quadrupole_coupling_size_MHz": 1.82, "highest_NQR_line_MHz": 0.492}, "O8": {"Vzz_1e21_V_per_m2": 2.96, "asymmetry": 0.29, "isotope": "17O", "quadrupole_coupling_size_MHz": 1.83, "highest_NQR_line_MHz": 0.54}}}, "ground_state": {"method": "r²SCAN+U", "program": "dft", "energy_above_hull_meV_per_atom": 1, "magnetic_order": "antiferromagnetic"}, "notes_on_the_results": {"notes": ["By Löwdin's projections, V1's d orbitals hold 3.22 electrons, and dxy + dx²−y² − (dxz + dyz)/2 − dz² is +0.47, with z along the axis of Vzz; V2's d orbitals hold 3.22 electrons, and dxy + dx²−y² − (dxz + dyz)/2 − dz² is +0.48, with z along the axis of Vzz. These counts move charge from anions to cations, so they compare only between sites with like neighbours, and to about 0.03 electron. A positive imbalance makes Vzz more positive, but uneven p orbitals, which aren't counted, often outweigh it.", "At Ca1, Ca2, Ca3, Y, O1, O2, O3, O4, O5, O6, O7 and O8, a coarser mesh of k-points may change the gradient by up to a quarter, or by 0.04 × 10²¹ V/m² where it is small.", "Where the asymmetry is near 1, Vzz's sign and axis say little.", "The remaining notes are on the crystal's structure and ground state.", "Against the structure on which the magnetic orders were first compared, the lowest one's relaxation strains the crystal by up to 1.4% and shifts atoms by up to 0.05 Å.", "The electrons with a U may settle in several states, and this is the lowest that a search found in this cell.", "The crystal comes out as a metal with its U, which suits insulators: a U favours moments, and an order of charges or orbitals that would open a gap can be missed."]}, "run_times": {"this_property": ["r²SCAN+U single point with electric field gradients, 2 runs (20 atoms, spin-polarised): 2.7 min (420 k-points) and 6.0 min (840 k-points) on 16 vCPUs (AMD EPYC).", "r²SCAN+U single point (20 atoms, 420 k-points, spin-polarised): 3.4 min on 16 vCPUs (AMD EPYC).", "Together these used 3.2 vCPU-hours."]}}